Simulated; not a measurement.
{"formula": "YbCo4O8", "space_group": "C2/m", "property": "Bader charges", "method": {"name": "r²SCAN+U (U = 2.3 eV on Co), with Bader's analysis of the density", "program": "our DFT code", "known_error": "In our tests on over 100 crystals, our DFT code's and VASP's mean charges of an element differed by 0.01 e in the median, and by about 0.3 e at most, in perchlorates, where our DFT code's match a calculation with all the electrons."}, "notes": ["Sites are numbered by element in the order of the structure's list, and are given only where an element's atoms differ by 0.05 e or more.", "A Bader charge is not an oxidation state: in a salt it's usually smaller, and in an alloy it also counts how the atoms share the space.", "Our own script averages the atoms' charges, and gives any maximum of the density on a bond between two like atoms of a non-metal or metalloid to those atoms.", "The values leave out spin–orbit coupling.", "The remaining notes are on the crystal's structure and ground state.", "r²SCAN binds trivalent Yb too weakly, by about 0.6 eV for each Yb atom beyond its usual error, and divalent YbCl₂ by 0.4, in our tests against measurement. It also puts Yb's filled 4f levels too high, which narrows the gap of a compound of divalent Yb or closes it.", "Beside the open 4f shell of trivalent Ce, Eu or Yb, the gap in r²SCAN+U usually opens at the 4f levels, and was 4 to 8 times too narrow in our tests on five oxides.", "r²SCAN+U can choose the wrong magnetic order, or give one to a crystal that really has none.", "With a U, an order of the d orbitals can distort a crystal far more than it really does."], "caution": "The crystal's structure or ground state is in some doubt; see the notes after the results.", "structure": {"cell": {"a": 9.699, "b": 5.626, "c": 6.181, "beta": 122.75}, "sites": [["Yb", "2a", 0, 0, 0], ["Co", "2c", 0, 0, 0.5], ["Co", "2d", 0, 0.5, 0.5], ["Co", "4f", 0.25, 0.25, 0.5], ["O", "4i", 0.2258, 0, 0.6809], ["O", "4i", 0.2653, 0, 0.3071], ["O", "8j", 0.0163, 0.2457, 0.3059]], "relaxed_in": "r²SCAN+U (U = 2.3 eV on Co)", "starting_structure": "a guess, made by putting other elements into another crystal's structure, and relaxing or resizing it with learned potentials"}, "values": {"mean_charges_e": {"Yb": 2.2, "Co": 1.54, "O": -1.04}, "charges_of_unlike_sites_e": {"Co1": 1.63, "Co2": 1.58, "Co3": 1.47, "O1": -0.95, "O2": -1.09, "O3": -1.06}, "mean_basin_volumes_Å3": {"Yb": 13.2, "Co": 7.0, "O": 12.6}}, "ground_state": {"method": "r²SCAN+U", "program": "our DFT code", "energy_above_hull_meV_per_atom": 79, "magnetic_order": "ferrimagnetic", "kind_of_order_is_decided_in_this_method": false}, "notes_on_the_results": {"notes": ["The remaining notes are on the crystal's structure and ground state.", "The crystal's relaxation began in space group R-3m with 13 atoms in the primitive cell, and didn't keep that symmetry.", "The magnetic order is undecided, since the runs disagree on how the lowest states rank.", "The ground state's band edges weren't searched for again with spin–orbit coupling, so its gap with that may be too wide."]}, "run_times": {"this_property": ["Our DFT code, r²SCAN+U single point with Bader charges (26 atoms, 144 k-points, spin-polarised): 11 min on 16 vCPUs (Intel Xeon)."]}}